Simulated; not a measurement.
{"material": "amorphous Hf₇₁Zr₁₅Nb₁₄ oxide", "family": "amorphous high-κ oxides", "design": {"base": "Hf", "second": "Zr", "second_percent": 15, "third": "Nb", "third_percent": 14, "fourth": null, "fourth_percent": 0, "nitrogen": 0}, "nominal_atomic_percent": {"Hf": 23.13, "Nb": 4.56, "O": 67.43, "Zr": 4.89}, "method": "One cell of this glass, which learned potentials quenched from the melt and DFT then relaxed. One cell's values scatter about the glass's. Springs kept the hot anions from pairing. So fast a quench leaves more disorder than a real glass has, and the composition may really crystallise or unmix. VASP then calculated the cells in r²SCAN+rVV10 at one k-point, without spin. A cell counts as relaxed if no force is over 0.15 eV/Å. A learned potential proposes how the ions follow a strain or a field, and directions in which it slides are pinned. That can leave one cell's modulus a fifth too high. The moduli are Voigt's averages, an upper bound. Neighbours are counted within 1.32 times the cation's usual distance to its three nearest anions, and their means are over the cations. The mean bond length averages each kind of bond's median. The formation energy is from the elements' crystals and molecules, whose runs had their own cutoff and k-meshes, with no correction. The electrons' responses are plain r²SCAN's. The spectrum is of independent electrons on a finer mesh, with the empty bands raised by HSE06's shift. Tauc's line is fitted where α is 30,000 to 200,000 per cm, and no gap is given where it ends well below the cells' lowest transitions. The index is at 633 nm, from ε∞ in a finite field, with that spectrum's dispersion.", "check_against_measurements": {"summary": "Against measurements on dense films and bulk glasses of oxides and oxynitrides, this method's mean error, and its root-mean-square error in a change, were: density 1% low and 5% (45 cases); Young's modulus 18% low and 21% (29 cases); index 1% high and 3% (34 cases); dielectric constant κ 3% low and 37% (76 cases); Tauc gap 13% low and 23% (31 cases, and 1 with no value). Over amorphous materials of all sorts, they were 1% high and 2% for 50 bond lengths, and 1% high and 13% for 53 coordination numbers. No formation energy or thermal conductivity was compared.", "properties": {"density": {"bar": "met", "least_change_taken_as_resolved": "12%"}, "Young's modulus": {"bar": "missed, with an error in a change of 21% (23% among films), against a bar of 11% and 64% for predicting no change", "least_change_taken_as_resolved": "26%"}, "refractive index": {"bar": "missed, with an error in a change of 4.1% among films, against a bar of 3.5% and 19% for predicting no change", "least_change_taken_as_resolved": "7%"}, "dielectric constant κ": {"bar": "missed, with an error in a change of 37% (45% among films), against a bar of 15% and 90% for predicting no change", "least_change_taken_as_resolved": "57%"}, "Tauc gap": {"bar": "missed, with an error in a change of 23%, against a bar of 9% and 39% for predicting no change", "least_change_taken_as_resolved": "26%"}, "mean bond length": {"bar": "missed, with an error in a change of 2.7% among films, against a bar of 2% and 22% for predicting no change", "least_change_taken_as_resolved": "4%"}, "mean coordination number": {"bar": "missed, with an error in a change of 13% (15% among films), against a bar of 10% and 69% for predicting no change", "least_change_taken_as_resolved": "17%"}}}, "atoms_in_the_cell": {"Hf": 23, "Nb": 4, "O": 66, "Zr": 5}, "density_g_per_cm3": 8.169, "youngs_modulus_gpa": 152.779, "mean_coordination": 6.312, "mean_bond_length_angstrom": 2.097, "formation_energy_ev_per_atom": -3.601, "static_dielectric_constant": 22.38, "refractive_index": 2.134, "tauc_gap_ev": 4.775, "bulk_modulus_gpa": 139.742, "shear_modulus_gpa": 57.968, "electronic_dielectric_constant": 4.402, "hse06_gap_between_levels_at_gamma_ev": 4.645, "failures": [], "structure_from_the_learned_potential": {"cubic_cell_side_angstrom": 10.707, "positions_angstrom": {"Hf": [[4.009, 6.07, 7.963], [2.152, 4.459, 9.969], [7.697, 3.448, 7.193], [6.881, 5.039, 2.921], [1.913, 0.679, 0.164], [6.488, 8.868, 2.945], [7.197, 1.473, 3.654], [7.411, 6.869, 6.226], [0.027, 10.393, 7.9], [4.569, 6.436, 4.673], [2.732, 9.236, 2.81], [9.538, 6.124, 0.351], [5.238, 10.656, 0.358], [9.436, 6.925, 3.819], [10.227, 2.977, 9.619], [6.596, 8.151, 9.564], [1.601, 4.728, 5.024], [4.4, 0.097, 5.16], [1.458, 8.011, 10.606], [3.577, 9.764, 8.117], [10.269, 10.191, 2.733], [7.33, 10.402, 6.909], [1.649, 5.652, 2.152]], "Nb": [[8.76, 0.085, 10.349], [4.417, 3.228, 5.405], [10.215, 1.886, 5.778], [1.829, 2.025, 3.003]], "O": [[5.186, 10.034, 6.926], [8.84, 0.738, 3.094], [1.189, 9.574, 1.292], [6.136, 5.012, 0.955], [5.125, 1.86, 4.245], [1.756, 9.687, 9.35], [1.23, 6.247, 6.428], [6.653, 3.659, 8.989], [8.893, 10.019, 8.591], [9.341, 9.708, 0.935], [8.617, 1.917, 0.056], [0.284, 7.139, 1.444], [2.628, 6.528, 9.64], [7.213, 3.127, 2.412], [6.793, 1.403, 7.742], [5.886, 8.39, 1.007], [5.661, 1.907, 10.573], [10.62, 0.726, 9.752], [3.457, 5.002, 6.088], [2.874, 7.481, 1.51], [8.872, 4.336, 10.388], [8.088, 7.199, 10.293], [3.045, 5.462, 3.634], [1.131, 3.82, 3.043], [2.875, 2.057, 1.508], [3.134, 7.852, 4.45], [2.608, 2.892, 4.794], [5.331, 6.529, 9.501], [3.23, 7.818, 7.358], [4.109, 1.725, 6.65], [7.207, 8.385, 7.603], [8.615, 5.932, 2.164], [9.327, 2.563, 7.931], [6.349, 7.796, 4.765], [0.594, 4.789, 0.568], [5.477, 4.522, 4.313], [6.411, 0.115, 2.093], [3.766, 4.101, 8.75], [4.675, 9.508, 3.56], [3.471, 10.274, 1.135], [10.634, 7.186, 9.55], [9.307, 0.121, 6.313], [8.158, 2.458, 5.382], [1.516, 2.548, 9.97], [8.651, 8.688, 3.228], [0.559, 6.165, 3.896], [5.484, 6.665, 2.771], [7.964, 5.668, 4.549], [2.768, 0.404, 3.743], [3.255, 4.936, 0.934], [9.385, 7.347, 5.827], [5.695, 3.605, 6.769], [5.498, 6.307, 6.629], [0.302, 1.208, 4.26], [6.965, 10.174, 10.021], [0.847, 9.057, 3.942], [2.621, 10.041, 6.252], [4.703, 9.102, 9.61], [6.689, 10.607, 4.954], [0.574, 1.147, 1.768], [0.782, 1.314, 7.041], [0.44, 4.65, 8.651], [0.35, 8.526, 7.317], [3.739, 0.812, 9.352], [8.451, 5.39, 7.373], [10.691, 3.714, 5.706]], "Zr": [[1.677, 8.289, 5.786], [7.058, 3.352, 0.208], [10.378, 6.388, 7.64], [4.645, 6.452, 0.787], [5.015, 2.354, 8.506]]}}, "structure_relaxed_by_dft": {"cubic_cell_side_angstrom": 10.678, "positions_angstrom": {"Hf": [[4.002, 6.043, 7.939], [2.142, 4.443, 9.938], [7.674, 3.44, 7.174], [6.873, 5.048, 2.916], [1.901, 0.678, 0.173], [6.471, 8.842, 2.939], [7.171, 1.482, 3.626], [7.4, 6.853, 6.206], [0.035, 10.369, 7.888], [4.556, 6.432, 4.673], [2.718, 9.202, 2.804], [9.516, 6.102, 0.358], [5.213, 10.618, 0.345], [9.439, 6.931, 3.809], [10.196, 2.954, 9.611], [6.576, 8.12, 9.523], [1.592, 4.709, 5.028], [4.398, 0.097, 5.144], [1.46, 7.992, 10.582], [3.562, 9.732, 8.088], [10.229, 10.162, 2.722], [7.314, 10.375, 6.888], [1.657, 5.621, 2.153]], "Nb": [[8.718, 0.077, 10.327], [4.411, 3.231, 5.379], [10.182, 1.89, 5.772], [1.821, 2.018, 3.01]], "O": [[5.183, 10.01, 6.914], [8.811, 0.765, 3.026], [1.171, 9.549, 1.301], [6.12, 5.018, 0.957], [5.1, 1.858, 4.208], [1.745, 9.663, 9.324], [1.244, 6.219, 6.439], [6.637, 3.657, 8.964], [8.862, 10.011, 8.557], [9.316, 9.643, 0.914], [8.583, 1.909, 0.053], [0.293, 7.109, 1.456], [2.609, 6.507, 9.598], [7.202, 3.139, 2.406], [6.776, 1.407, 7.708], [5.884, 8.367, 0.992], [5.646, 1.901, 10.546], [10.583, 0.71, 9.738], [3.456, 4.984, 6.074], [2.869, 7.465, 1.507], [8.846, 4.322, 10.369], [8.059, 7.156, 10.252], [3.057, 5.415, 3.632], [1.111, 3.815, 3.051], [2.872, 2.056, 1.511], [3.109, 7.82, 4.425], [2.592, 2.871, 4.787], [5.316, 6.501, 9.464], [3.239, 7.79, 7.321], [4.1, 1.713, 6.615], [7.195, 8.371, 7.574], [8.598, 5.949, 2.166], [9.304, 2.545, 7.907], [6.33, 7.786, 4.76], [0.588, 4.753, 0.579], [5.477, 4.525, 4.306], [6.389, 0.113, 2.08], [3.746, 4.07, 8.716], [4.656, 9.473, 3.544], [3.451, 10.23, 1.13], [10.606, 7.166, 9.54], [9.287, 0.119, 6.285], [8.133, 2.445, 5.358], [1.513, 2.529, 9.942], [8.625, 8.688, 3.227], [0.584, 6.156, 3.912], [5.472, 6.67, 2.774], [7.962, 5.674, 4.539], [2.749, 0.39, 3.73], [3.246, 4.928, 0.923], [9.387, 7.34, 5.814], [5.681, 3.599, 6.747], [5.501, 6.284, 6.618], [0.287, 1.21, 4.236], [6.928, 10.144, 9.958], [0.816, 9.015, 3.933], [2.611, 10.004, 6.226], [4.667, 9.047, 9.589], [6.664, 10.58, 4.924], [0.567, 1.154, 1.75], [0.794, 1.317, 7.022], [0.431, 4.63, 8.643], [0.354, 8.496, 7.319], [3.737, 0.796, 9.331], [8.423, 5.382, 7.353], [10.634, 3.726, 5.703]], "Zr": [[1.652, 8.248, 5.77], [7.037, 3.349, 0.216], [10.348, 6.367, 7.631], [4.645, 6.447, 0.784], [5.001, 2.346, 8.485]]}}, "run_times": ["melt and quench on the learned potential PET-MAD-S 1.6 (with VASP's single points, to correct its pressure), 6 runs (98 to 102 atoms): 8,317 to 11,245 s each on 4 vCPUs (AMD EPYC).", "r²SCAN+rVV10 relaxation in VASP, 6 runs (98 to 102 atoms): 352 to 1,061 s each on 16 vCPUs (AMD EPYC, Intel Xeon).", "r²SCAN response to a field in VASP, 4 runs (98 to 102 atoms): 1,779 to 2,321 s each on 16 vCPUs (AMD EPYC, Intel Xeon).", "r²SCAN+rVV10 force constants in VASP, 4 runs (98 to 102 atoms): 616 to 1,087 s each on 16 vCPUs (AMD EPYC, Intel Xeon).", "r²SCAN+rVV10 elastic constants in VASP, 6 runs (98 to 102 atoms): 953 to 2,432 s each on 16 vCPUs (AMD EPYC, Intel Xeon).", "HSE06 levels in VASP, 4 runs (98 to 102 atoms): 232 to 462 s each on 16 vCPUs (AMD EPYC, Intel Xeon).", "r²SCAN optical spectrum in VASP, 4 runs (98 to 102 atoms): 616 to 995 s each on 16 vCPUs (Intel Xeon)."]}